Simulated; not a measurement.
{"series": "the N vacancy in a stack of HfO₂ on GaN(0001), by its depth at interface 1, the Ga face, (0001), of GaN under HfO₂", "what_changes": "its depth, and with it the local bonds and strain, and the potential of any built-in field, which in a glass is an accident of this small cell", "about": "These values are gathered from the members' own records, and the series may have further members that aren't given here. A pair of members is compared in the methods that have both. The methods disagree on it if two put it in opposite orders, each by more than any stated margin, and it's otherwise too close to tell if one is within that margin. Signs are counted likewise. A percentage is null where the mean size is within the margin. Agreement between methods doesn't show that they're right.", "quantities": [{"quantity": "the level +3/+2, in eV over the valence edge of GaN", "methods_and_checks": ["Plane-wave PAW DFT, with waves that fade out about a cutoff of 510 eV and end at 561, the one k-point (¼, ¼, ¼) and 0.01 eV of Gaussian smearing. The meta-GGA r²SCAN and the screened hybrid HSE06 each relaxed all the atoms, at a fixed lattice. Each cell is a periodic stack of 200 to 350 atoms or so, and a charge's images are corrected for in a model of layered dielectrics. Each charge has the lowest form that a search found near that site with the charge kept at the defect. Where a level lies outside the stack's gap, one of its charges is only metastable, and may lie several eV over a form that gives its carrier to the bands. A layer's band edges are calculated apart, in the same functional on a k-mesh, and lined up by the potential at its inner atoms. They are the bulk material's, and lack a thin layer's confinement, though a monolayer's are those of the lone sheet. A crystal's have r²SCAN's shift from spin–orbit coupling, which nothing else has, and a glass's lie in the tails of its bands. Against 10 measured levels of dangling bonds at Si and SiC under SiO₂, HSE06 was 0.58 eV off on average (28% of the gap). That failed our check, as it did no better between like cases than predicting no change. On Si its +1/0 levels were on average 0.31 eV too low (28%), and its 0/−1 levels 0.13 eV too high (12%). On SiC those of a C adatom over a second-layer C, which may not be the measured centre, were 2.01 eV too high (62%). On the hollow site, which was tried afterwards, its +1/0 level was 0.43 eV too low (13%), and its 0/−1 level 0.92 eV too high (28%). Against 46 measured levels of main-group defects in bulk crystals, placed in the middle of such stacks' channels, HSE06 gave a value for 43, and was 0.13 eV off on average (7% of the gap). That missed our marks, but beat predicting no change between like cases. Against 24 measured levels of transition metals placed likewise, HSE06 was 0.18 eV off on average (13% of the gap). That passed our check. Against 9 measured levels in insulators, which are less surely assigned, HSE06 gave a value for 7, and was 0.54 eV off on average (8% of the insulator's calculated gap), mostly too low. That missed our marks, but beat predicting no change between like cases. Against 36 measured valence offsets at insulators, HSE06 was 0.73 eV off on average (36% of their size), mostly too low. That missed our marks, but beat predicting no change between like cases. HSE06's isotropic hyperfine couplings were a median of 22% from 9 measured ones. That missed our marks, but beat predicting no change between like cases."], "members": [{"member": "6.2 Å into the GaN from interface 2, the N face, (000-1), of GaN under HfO₂ (at N64, which was bonded to four Ga)", "note": "In HSE06 these two charges are never the lowest together.", "HSE06": 0.65, "HISS": 1.1, "TASK": 0.15, "r²SCAN": 0.06}, {"member": "4.1 Å into the GaN from interface 1, the Ga face, (0001), of GaN under HfO₂ (at N94, which was bonded to four Ga)", "note": "In HSE06 these two charges are never the lowest together.", "HSE06": 0.63, "HISS": 1.03, "TASK": 0.16, "r²SCAN": 0.06}, {"member": "1.5 Å into the GaN from interface 1, the Ga face, (0001), of GaN under HfO₂ (at N124, which was bonded to four Ga)", "note": "In HSE06 these two charges are never the lowest together. In HSE06's charge +3, +2 and +1 a neighbouring O has moved into the vacant site and left its own, which makes another defect. So a level between such a charge and another joins two different defects. In HSE06 these atoms have left their sites in the clean stack, by up to 1.9 Å: in charge +3, O157 and O162. The energies and levels of such a charge include that rearrangement. In HSE06's charge +2 and +1 the stack has rebonded well beyond the defect, and an atom over 5 Å away has moved by over 1 Å. Its energy and levels include that rearrangement. A cell of twice the area moves HSE06's energy of charge −3 by +0.19 eV, so the values aren't converged to better than that. In a cell of twice the area, charge −2 and −3 relaxed to other bonds, which is part of its change there. In HSE06's charge +3 the atoms that have moved or rebonded reach nearly or right across the cell, so that form may need its own periodic images. ", "HSE06": 1.89, "r²SCAN": 1.2}]}, {"quantity": "the level +3/+1, in eV over the valence edge of GaN", "methods_and_checks": ["Plane-wave PAW DFT, with waves that fade out about a cutoff of 510 eV and end at 561, the one k-point (¼, ¼, ¼) and 0.01 eV of Gaussian smearing. The meta-GGA r²SCAN and the screened hybrid HSE06 each relaxed all the atoms, at a fixed lattice. Each cell is a periodic stack of 200 to 350 atoms or so, and a charge's images are corrected for in a model of layered dielectrics. Each charge has the lowest form that a search found near that site with the charge kept at the defect. Where a level lies outside the stack's gap, one of its charges is only metastable, and may lie several eV over a form that gives its carrier to the bands. A layer's band edges are calculated apart, in the same functional on a k-mesh, and lined up by the potential at its inner atoms. They are the bulk material's, and lack a thin layer's confinement, though a monolayer's are those of the lone sheet. A crystal's have r²SCAN's shift from spin–orbit coupling, which nothing else has, and a glass's lie in the tails of its bands. Against 10 measured levels of dangling bonds at Si and SiC under SiO₂, HSE06 was 0.58 eV off on average (28% of the gap). That failed our check, as it did no better between like cases than predicting no change. On Si its +1/0 levels were on average 0.31 eV too low (28%), and its 0/−1 levels 0.13 eV too high (12%). On SiC those of a C adatom over a second-layer C, which may not be the measured centre, were 2.01 eV too high (62%). On the hollow site, which was tried afterwards, its +1/0 level was 0.43 eV too low (13%), and its 0/−1 level 0.92 eV too high (28%). Against 46 measured levels of main-group defects in bulk crystals, placed in the middle of such stacks' channels, HSE06 gave a value for 43, and was 0.13 eV off on average (7% of the gap). That missed our marks, but beat predicting no change between like cases. Against 24 measured levels of transition metals placed likewise, HSE06 was 0.18 eV off on average (13% of the gap). That passed our check. Against 9 measured levels in insulators, which are less surely assigned, HSE06 gave a value for 7, and was 0.54 eV off on average (8% of the insulator's calculated gap), mostly too low. That missed our marks, but beat predicting no change between like cases. Against 36 measured valence offsets at insulators, HSE06 was 0.73 eV off on average (36% of their size), mostly too low. That missed our marks, but beat predicting no change between like cases. HSE06's isotropic hyperfine couplings were a median of 22% from 9 measured ones. That missed our marks, but beat predicting no change between like cases."], "members": [{"member": "6.2 Å into the GaN from interface 2, the N face, (000-1), of GaN under HfO₂ (at N64, which was bonded to four Ga)", "HSE06": 0.58, "HISS": 1.02, "TASK": 0.04, "r²SCAN": 0.03}, {"member": "4.1 Å into the GaN from interface 1, the Ga face, (0001), of GaN under HfO₂ (at N94, which was bonded to four Ga)", "HSE06": 0.56, "HISS": 0.98, "TASK": 0.05, "r²SCAN": 0.02}, {"member": "1.5 Å into the GaN from interface 1, the Ga face, (0001), of GaN under HfO₂ (at N124, which was bonded to four Ga)", "note": "In HSE06's charge +3, +2 and +1 a neighbouring O has moved into the vacant site and left its own, which makes another defect. So a level between such a charge and another joins two different defects. In HSE06 these atoms have left their sites in the clean stack, by up to 1.9 Å: in charge +3, O157 and O162. The energies and levels of such a charge include that rearrangement. In HSE06's charge +2 and +1 the stack has rebonded well beyond the defect, and an atom over 5 Å away has moved by over 1 Å. Its energy and levels include that rearrangement. A cell of twice the area moves HSE06's energy of charge −3 by +0.19 eV, so the values aren't converged to better than that. In a cell of twice the area, charge −2 and −3 relaxed to other bonds, which is part of its change there. In HSE06's charge +3 the atoms that have moved or rebonded reach nearly or right across the cell, so that form may need its own periodic images. ", "HSE06": 1.68, "HISS": 1.97, "TASK": 1.14, "r²SCAN": 1.07}], "agreement": {"margin": 0.05, "HISS against HSE06": {"on_each_member's_sign": {"agree": 3, "disagree": 0}, "on_each_pair's_order": {"agree": 2, "disagree": 0, "too_close_to_tell": 1}, "mean_difference": 0.383, "mean_absolute_difference_as_percent_of_the_mean_size": 40.8, "mean_absolute_difference_in_changes_between_members_as_percent_of_their_mean_size": 13.4}, "TASK against HSE06": {"on_each_member's_sign": {"agree": 1, "disagree": 0, "too_close_to_tell": 2}, "on_each_pair's_order": {"agree": 2, "disagree": 0, "too_close_to_tell": 1}, "mean_difference": -0.53, "mean_absolute_difference_as_percent_of_the_mean_size": 56.4, "mean_absolute_difference_in_changes_between_members_as_percent_of_their_mean_size": 2.7}, "r²SCAN against HSE06": {"on_each_member's_sign": {"agree": 1, "disagree": 0, "too_close_to_tell": 2}, "on_each_pair's_order": {"agree": 2, "disagree": 0, "too_close_to_tell": 1}, "mean_difference": -0.567, "mean_absolute_difference_as_percent_of_the_mean_size": 60.3, "mean_absolute_difference_in_changes_between_members_as_percent_of_their_mean_size": 6.2}}}, {"quantity": "the level +2/+1, in eV over the valence edge of GaN", "methods_and_checks": ["Plane-wave PAW DFT, with waves that fade out about a cutoff of 510 eV and end at 561, the one k-point (¼, ¼, ¼) and 0.01 eV of Gaussian smearing. The meta-GGA r²SCAN and the screened hybrid HSE06 each relaxed all the atoms, at a fixed lattice. Each cell is a periodic stack of 200 to 350 atoms or so, and a charge's images are corrected for in a model of layered dielectrics. Each charge has the lowest form that a search found near that site with the charge kept at the defect. Where a level lies outside the stack's gap, one of its charges is only metastable, and may lie several eV over a form that gives its carrier to the bands. A layer's band edges are calculated apart, in the same functional on a k-mesh, and lined up by the potential at its inner atoms. They are the bulk material's, and lack a thin layer's confinement, though a monolayer's are those of the lone sheet. A crystal's have r²SCAN's shift from spin–orbit coupling, which nothing else has, and a glass's lie in the tails of its bands. Against 10 measured levels of dangling bonds at Si and SiC under SiO₂, HSE06 was 0.58 eV off on average (28% of the gap). That failed our check, as it did no better between like cases than predicting no change. On Si its +1/0 levels were on average 0.31 eV too low (28%), and its 0/−1 levels 0.13 eV too high (12%). On SiC those of a C adatom over a second-layer C, which may not be the measured centre, were 2.01 eV too high (62%). On the hollow site, which was tried afterwards, its +1/0 level was 0.43 eV too low (13%), and its 0/−1 level 0.92 eV too high (28%). Against 46 measured levels of main-group defects in bulk crystals, placed in the middle of such stacks' channels, HSE06 gave a value for 43, and was 0.13 eV off on average (7% of the gap). That missed our marks, but beat predicting no change between like cases. Against 24 measured levels of transition metals placed likewise, HSE06 was 0.18 eV off on average (13% of the gap). That passed our check. Against 9 measured levels in insulators, which are less surely assigned, HSE06 gave a value for 7, and was 0.54 eV off on average (8% of the insulator's calculated gap), mostly too low. That missed our marks, but beat predicting no change between like cases. Against 36 measured valence offsets at insulators, HSE06 was 0.73 eV off on average (36% of their size), mostly too low. That missed our marks, but beat predicting no change between like cases. HSE06's isotropic hyperfine couplings were a median of 22% from 9 measured ones. That missed our marks, but beat predicting no change between like cases."], "members": [{"member": "6.2 Å into the GaN from interface 2, the N face, (000-1), of GaN under HfO₂ (at N64, which was bonded to four Ga)", "note": "In HSE06 these two charges are never the lowest together.", "HSE06": 0.51, "HISS": 0.94, "TASK": -0.06, "r²SCAN": -0.01}, {"member": "4.1 Å into the GaN from interface 1, the Ga face, (0001), of GaN under HfO₂ (at N94, which was bonded to four Ga)", "note": "In HSE06 these two charges are never the lowest together.", "HSE06": 0.49, "HISS": 0.92, "TASK": -0.07, "r²SCAN": -0.02}, {"member": "1.5 Å into the GaN from interface 1, the Ga face, (0001), of GaN under HfO₂ (at N124, which was bonded to four Ga)", "note": "In HSE06 these two charges are never the lowest together. In HSE06's charge +3, +2 and +1 a neighbouring O has moved into the vacant site and left its own, which makes another defect. So a level between such a charge and another joins two different defects. In HSE06 these atoms have left their sites in the clean stack, by up to 1.9 Å: in charge +3, O157 and O162. The energies and levels of such a charge include that rearrangement. In HSE06's charge +2 and +1 the stack has rebonded well beyond the defect, and an atom over 5 Å away has moved by over 1 Å. Its energy and levels include that rearrangement. A cell of twice the area moves HSE06's energy of charge −3 by +0.19 eV, so the values aren't converged to better than that. In a cell of twice the area, charge −2 and −3 relaxed to other bonds, which is part of its change there. In HSE06's charge +3 the atoms that have moved or rebonded reach nearly or right across the cell, so that form may need its own periodic images. ", "HSE06": 1.46, "HISS": 1.84, "TASK": 1.09, "r²SCAN": 0.95}], "agreement": {"margin": 0.05, "HISS against HSE06": {"on_each_member's_sign": {"agree": 3, "disagree": 0}, "on_each_pair's_order": {"agree": 2, "disagree": 0, "too_close_to_tell": 1}, "mean_difference": 0.413, "mean_absolute_difference_as_percent_of_the_mean_size": 50.4, "mean_absolute_difference_in_changes_between_members_as_percent_of_their_mean_size": 5.2}, "TASK against HSE06": {"on_each_member's_sign": {"agree": 1, "disagree": 2}, "on_each_pair's_order": {"agree": 2, "disagree": 0, "too_close_to_tell": 1}, "mean_difference": -0.5, "mean_absolute_difference_as_percent_of_the_mean_size": 61.0, "mean_absolute_difference_in_changes_between_members_as_percent_of_their_mean_size": 20.6}, "r²SCAN against HSE06": {"on_each_member's_sign": {"agree": 1, "disagree": 0, "too_close_to_tell": 2}, "on_each_pair's_order": {"agree": 2, "disagree": 0, "too_close_to_tell": 1}, "mean_difference": -0.513, "mean_absolute_difference_as_percent_of_the_mean_size": 62.6, "mean_absolute_difference_in_changes_between_members_as_percent_of_their_mean_size": 1.0}}}, {"quantity": "the level +1/0, in eV over the valence edge of GaN", "methods_and_checks": ["Plane-wave PAW DFT, with waves that fade out about a cutoff of 510 eV and end at 561, the one k-point (¼, ¼, ¼) and 0.01 eV of Gaussian smearing. The meta-GGA r²SCAN and the screened hybrid HSE06 each relaxed all the atoms, at a fixed lattice. Each cell is a periodic stack of 200 to 350 atoms or so, and a charge's images are corrected for in a model of layered dielectrics. Each charge has the lowest form that a search found near that site with the charge kept at the defect. Where a level lies outside the stack's gap, one of its charges is only metastable, and may lie several eV over a form that gives its carrier to the bands. A layer's band edges are calculated apart, in the same functional on a k-mesh, and lined up by the potential at its inner atoms. They are the bulk material's, and lack a thin layer's confinement, though a monolayer's are those of the lone sheet. A crystal's have r²SCAN's shift from spin–orbit coupling, which nothing else has, and a glass's lie in the tails of its bands. Against 10 measured levels of dangling bonds at Si and SiC under SiO₂, HSE06 was 0.58 eV off on average (28% of the gap). That failed our check, as it did no better between like cases than predicting no change. On Si its +1/0 levels were on average 0.31 eV too low (28%), and its 0/−1 levels 0.13 eV too high (12%). On SiC those of a C adatom over a second-layer C, which may not be the measured centre, were 2.01 eV too high (62%). On the hollow site, which was tried afterwards, its +1/0 level was 0.43 eV too low (13%), and its 0/−1 level 0.92 eV too high (28%). Against 46 measured levels of main-group defects in bulk crystals, placed in the middle of such stacks' channels, HSE06 gave a value for 43, and was 0.13 eV off on average (7% of the gap). That missed our marks, but beat predicting no change between like cases. Against 24 measured levels of transition metals placed likewise, HSE06 was 0.18 eV off on average (13% of the gap). That passed our check. Against 9 measured levels in insulators, which are less surely assigned, HSE06 gave a value for 7, and was 0.54 eV off on average (8% of the insulator's calculated gap), mostly too low. That missed our marks, but beat predicting no change between like cases. Against 36 measured valence offsets at insulators, HSE06 was 0.73 eV off on average (36% of their size), mostly too low. That missed our marks, but beat predicting no change between like cases. HSE06's isotropic hyperfine couplings were a median of 22% from 9 measured ones. That missed our marks, but beat predicting no change between like cases."], "members": [{"member": "6.2 Å into the GaN from interface 2, the N face, (000-1), of GaN under HfO₂ (at N64, which was bonded to four Ga)", "HSE06": 3.09, "HISS": 3.62, "TASK": 2.65, "r²SCAN": 2.42}, {"member": "4.1 Å into the GaN from interface 1, the Ga face, (0001), of GaN under HfO₂ (at N94, which was bonded to four Ga)", "note": "In HSE06 these two charges are never the lowest together.", "HSE06": 3.03, "HISS": 3.57, "TASK": 2.59, "r²SCAN": 2.36}, {"member": "1.5 Å into the GaN from interface 1, the Ga face, (0001), of GaN under HfO₂ (at N124, which was bonded to four Ga)", "note": "In HSE06 these two charges are never the lowest together. In HSE06's charge +3, +2 and +1 a neighbouring O has moved into the vacant site and left its own, which makes another defect. So a level between such a charge and another joins two different defects. In HSE06 these atoms have left their sites in the clean stack, by up to 1.9 Å: in charge +3, O157 and O162. The energies and levels of such a charge include that rearrangement. In HSE06's charge +2 and +1 the stack has rebonded well beyond the defect, and an atom over 5 Å away has moved by over 1 Å. Its energy and levels include that rearrangement. A cell of twice the area moves HSE06's energy of charge −3 by +0.19 eV, so the values aren't converged to better than that. In a cell of twice the area, charge −2 and −3 relaxed to other bonds, which is part of its change there. In HSE06's charge +3 the atoms that have moved or rebonded reach nearly or right across the cell, so that form may need its own periodic images. ", "HSE06": 4.71, "HISS": 5.33, "TASK": 4.51, "r²SCAN": 4.08}], "agreement": {"margin": 0.05, "HISS against HSE06": {"on_each_member's_sign": {"agree": 3, "disagree": 0}, "on_each_pair's_order": {"agree": 2, "disagree": 0, "too_close_to_tell": 1}, "mean_difference": 0.563, "mean_absolute_difference_as_percent_of_the_mean_size": 15.6, "mean_absolute_difference_in_changes_between_members_as_percent_of_their_mean_size": 5.4}, "TASK against HSE06": {"on_each_member's_sign": {"agree": 3, "disagree": 0}, "on_each_pair's_order": {"agree": 3, "disagree": 0}, "mean_difference": -0.36, "mean_absolute_difference_as_percent_of_the_mean_size": 10.0, "mean_absolute_difference_in_changes_between_members_as_percent_of_their_mean_size": 14.3}, "r²SCAN against HSE06": {"on_each_member's_sign": {"agree": 3, "disagree": 0}, "on_each_pair's_order": {"agree": 3, "disagree": 0}, "mean_difference": -0.657, "mean_absolute_difference_as_percent_of_the_mean_size": 18.2, "mean_absolute_difference_in_changes_between_members_as_percent_of_their_mean_size": 2.4}}}, {"quantity": "the level 0/−1, in eV over the valence edge of GaN", "methods_and_checks": ["Plane-wave PAW DFT, with waves that fade out about a cutoff of 510 eV and end at 561, the one k-point (¼, ¼, ¼) and 0.01 eV of Gaussian smearing. The meta-GGA r²SCAN and the screened hybrid HSE06 each relaxed all the atoms, at a fixed lattice. Each cell is a periodic stack of 200 to 350 atoms or so, and a charge's images are corrected for in a model of layered dielectrics. Each charge has the lowest form that a search found near that site with the charge kept at the defect. Where a level lies outside the stack's gap, one of its charges is only metastable, and may lie several eV over a form that gives its carrier to the bands. A layer's band edges are calculated apart, in the same functional on a k-mesh, and lined up by the potential at its inner atoms. They are the bulk material's, and lack a thin layer's confinement, though a monolayer's are those of the lone sheet. A crystal's have r²SCAN's shift from spin–orbit coupling, which nothing else has, and a glass's lie in the tails of its bands. Against 10 measured levels of dangling bonds at Si and SiC under SiO₂, HSE06 was 0.58 eV off on average (28% of the gap). That failed our check, as it did no better between like cases than predicting no change. On Si its +1/0 levels were on average 0.31 eV too low (28%), and its 0/−1 levels 0.13 eV too high (12%). On SiC those of a C adatom over a second-layer C, which may not be the measured centre, were 2.01 eV too high (62%). On the hollow site, which was tried afterwards, its +1/0 level was 0.43 eV too low (13%), and its 0/−1 level 0.92 eV too high (28%). Against 46 measured levels of main-group defects in bulk crystals, placed in the middle of such stacks' channels, HSE06 gave a value for 43, and was 0.13 eV off on average (7% of the gap). That missed our marks, but beat predicting no change between like cases. Against 24 measured levels of transition metals placed likewise, HSE06 was 0.18 eV off on average (13% of the gap). That passed our check. Against 9 measured levels in insulators, which are less surely assigned, HSE06 gave a value for 7, and was 0.54 eV off on average (8% of the insulator's calculated gap), mostly too low. That missed our marks, but beat predicting no change between like cases. Against 36 measured valence offsets at insulators, HSE06 was 0.73 eV off on average (36% of their size), mostly too low. That missed our marks, but beat predicting no change between like cases. HSE06's isotropic hyperfine couplings were a median of 22% from 9 measured ones. That missed our marks, but beat predicting no change between like cases."], "members": [{"member": "6.2 Å into the GaN from interface 2, the N face, (000-1), of GaN under HfO₂ (at N64, which was bonded to four Ga)", "HSE06": 3.09, "HISS": 3.61, "TASK": 2.65, "r²SCAN": 2.51}, {"member": "4.1 Å into the GaN from interface 1, the Ga face, (0001), of GaN under HfO₂ (at N94, which was bonded to four Ga)", "note": "In HSE06 these two charges are never the lowest together.", "HSE06": 3.03, "HISS": 3.54, "TASK": 2.57, "r²SCAN": 2.44}, {"member": "1.5 Å into the GaN from interface 1, the Ga face, (0001), of GaN under HfO₂ (at N124, which was bonded to four Ga)", "note": "In HSE06 these two charges are never the lowest together. In HSE06's charge +3, +2 and +1 a neighbouring O has moved into the vacant site and left its own, which makes another defect. So a level between such a charge and another joins two different defects. In HSE06 these atoms have left their sites in the clean stack, by up to 1.9 Å: in charge +3, O157 and O162. The energies and levels of such a charge include that rearrangement. In HSE06's charge +2 and +1 the stack has rebonded well beyond the defect, and an atom over 5 Å away has moved by over 1 Å. Its energy and levels include that rearrangement. A cell of twice the area moves HSE06's energy of charge −3 by +0.19 eV, so the values aren't converged to better than that. In a cell of twice the area, charge −2 and −3 relaxed to other bonds, which is part of its change there. In HSE06's charge +3 the atoms that have moved or rebonded reach nearly or right across the cell, so that form may need its own periodic images. ", "HSE06": 2.64, "HISS": 3.17, "TASK": 2.18, "r²SCAN": 2.07}], "agreement": {"margin": 0.05, "HISS against HSE06": {"on_each_member's_sign": {"agree": 3, "disagree": 0}, "on_each_pair's_order": {"agree": 3, "disagree": 0}, "mean_difference": 0.52, "mean_absolute_difference_as_percent_of_the_mean_size": 17.8, "mean_absolute_difference_in_changes_between_members_as_percent_of_their_mean_size": 4.4}, "TASK against HSE06": {"on_each_member's_sign": {"agree": 3, "disagree": 0}, "on_each_pair's_order": {"agree": 3, "disagree": 0}, "mean_difference": -0.453, "mean_absolute_difference_as_percent_of_the_mean_size": 15.5, "mean_absolute_difference_in_changes_between_members_as_percent_of_their_mean_size": 4.4}, "r²SCAN against HSE06": {"on_each_member's_sign": {"agree": 3, "disagree": 0}, "on_each_pair's_order": {"agree": 3, "disagree": 0}, "mean_difference": -0.58, "mean_absolute_difference_as_percent_of_the_mean_size": 19.9, "mean_absolute_difference_in_changes_between_members_as_percent_of_their_mean_size": 4.4}}}, {"quantity": "the formation energy of charge +3, in eV, with atoms exchanged with their elements and the Fermi level at the valence edge of GaN", "methods_and_checks": ["Plane-wave PAW DFT, with waves that fade out about a cutoff of 510 eV and end at 561, the one k-point (¼, ¼, ¼) and 0.01 eV of Gaussian smearing. The meta-GGA r²SCAN and the screened hybrid HSE06 each relaxed all the atoms, at a fixed lattice. Each cell is a periodic stack of 200 to 350 atoms or so, and a charge's images are corrected for in a model of layered dielectrics. Each charge has the lowest form that a search found near that site with the charge kept at the defect. Where a level lies outside the stack's gap, one of its charges is only metastable, and may lie several eV over a form that gives its carrier to the bands. A layer's band edges are calculated apart, in the same functional on a k-mesh, and lined up by the potential at its inner atoms. They are the bulk material's, and lack a thin layer's confinement, though a monolayer's are those of the lone sheet. A crystal's have r²SCAN's shift from spin–orbit coupling, which nothing else has, and a glass's lie in the tails of its bands. Against 10 measured levels of dangling bonds at Si and SiC under SiO₂, HSE06 was 0.58 eV off on average (28% of the gap). That failed our check, as it did no better between like cases than predicting no change. On Si its +1/0 levels were on average 0.31 eV too low (28%), and its 0/−1 levels 0.13 eV too high (12%). On SiC those of a C adatom over a second-layer C, which may not be the measured centre, were 2.01 eV too high (62%). On the hollow site, which was tried afterwards, its +1/0 level was 0.43 eV too low (13%), and its 0/−1 level 0.92 eV too high (28%). Against 46 measured levels of main-group defects in bulk crystals, placed in the middle of such stacks' channels, HSE06 gave a value for 43, and was 0.13 eV off on average (7% of the gap). That missed our marks, but beat predicting no change between like cases. Against 24 measured levels of transition metals placed likewise, HSE06 was 0.18 eV off on average (13% of the gap). That passed our check. Against 9 measured levels in insulators, which are less surely assigned, HSE06 gave a value for 7, and was 0.54 eV off on average (8% of the insulator's calculated gap), mostly too low. That missed our marks, but beat predicting no change between like cases. Against 36 measured valence offsets at insulators, HSE06 was 0.73 eV off on average (36% of their size), mostly too low. That missed our marks, but beat predicting no change between like cases. HSE06's isotropic hyperfine couplings were a median of 22% from 9 measured ones. That missed our marks, but beat predicting no change between like cases."], "members": [{"member": "6.2 Å into the GaN from interface 2, the N face, (000-1), of GaN under HfO₂ (at N64, which was bonded to four Ga)", "HSE06": -0.11, "HISS": -1.0, "r²SCAN": 1.75}, {"member": "4.1 Å into the GaN from interface 1, the Ga face, (0001), of GaN under HfO₂ (at N94, which was bonded to four Ga)", "HSE06": -0.05, "HISS": -0.91, "r²SCAN": 1.77}, {"member": "1.5 Å into the GaN from interface 1, the Ga face, (0001), of GaN under HfO₂ (at N124, which was bonded to four Ga)", "note": "In HSE06's charge +3, +2 and +1 a neighbouring O has moved into the vacant site and left its own, which makes another defect. So a level between such a charge and another joins two different defects. In HSE06 these atoms have left their sites in the clean stack, by up to 1.9 Å: in charge +3, O157 and O162. The energies and levels of such a charge include that rearrangement. In HSE06's charge +2 and +1 the stack has rebonded well beyond the defect, and an atom over 5 Å away has moved by over 1 Å. Its energy and levels include that rearrangement. A cell of twice the area moves HSE06's energy of charge −3 by +0.19 eV, so the values aren't converged to better than that. In a cell of twice the area, charge −2 and −3 relaxed to other bonds, which is part of its change there. In HSE06's charge +3 the atoms that have moved or rebonded reach nearly or right across the cell, so that form may need its own periodic images. ", "HSE06": -4.17, "HISS": -4.87}]}, {"quantity": "the formation energy of charge +2, in eV, with atoms exchanged with their elements and the Fermi level at the valence edge of GaN", "methods_and_checks": ["Plane-wave PAW DFT, with waves that fade out about a cutoff of 510 eV and end at 561, the one k-point (¼, ¼, ¼) and 0.01 eV of Gaussian smearing. The meta-GGA r²SCAN and the screened hybrid HSE06 each relaxed all the atoms, at a fixed lattice. Each cell is a periodic stack of 200 to 350 atoms or so, and a charge's images are corrected for in a model of layered dielectrics. Each charge has the lowest form that a search found near that site with the charge kept at the defect. Where a level lies outside the stack's gap, one of its charges is only metastable, and may lie several eV over a form that gives its carrier to the bands. A layer's band edges are calculated apart, in the same functional on a k-mesh, and lined up by the potential at its inner atoms. They are the bulk material's, and lack a thin layer's confinement, though a monolayer's are those of the lone sheet. A crystal's have r²SCAN's shift from spin–orbit coupling, which nothing else has, and a glass's lie in the tails of its bands. Against 10 measured levels of dangling bonds at Si and SiC under SiO₂, HSE06 was 0.58 eV off on average (28% of the gap). That failed our check, as it did no better between like cases than predicting no change. On Si its +1/0 levels were on average 0.31 eV too low (28%), and its 0/−1 levels 0.13 eV too high (12%). On SiC those of a C adatom over a second-layer C, which may not be the measured centre, were 2.01 eV too high (62%). On the hollow site, which was tried afterwards, its +1/0 level was 0.43 eV too low (13%), and its 0/−1 level 0.92 eV too high (28%). Against 46 measured levels of main-group defects in bulk crystals, placed in the middle of such stacks' channels, HSE06 gave a value for 43, and was 0.13 eV off on average (7% of the gap). That missed our marks, but beat predicting no change between like cases. Against 24 measured levels of transition metals placed likewise, HSE06 was 0.18 eV off on average (13% of the gap). That passed our check. Against 9 measured levels in insulators, which are less surely assigned, HSE06 gave a value for 7, and was 0.54 eV off on average (8% of the insulator's calculated gap), mostly too low. That missed our marks, but beat predicting no change between like cases. Against 36 measured valence offsets at insulators, HSE06 was 0.73 eV off on average (36% of their size), mostly too low. That missed our marks, but beat predicting no change between like cases. HSE06's isotropic hyperfine couplings were a median of 22% from 9 measured ones. That missed our marks, but beat predicting no change between like cases."], "members": [{"member": "6.2 Å into the GaN from interface 2, the N face, (000-1), of GaN under HfO₂ (at N64, which was bonded to four Ga)", "HSE06": 0.55, "HISS": 0.09, "r²SCAN": 1.82}, {"member": "4.1 Å into the GaN from interface 1, the Ga face, (0001), of GaN under HfO₂ (at N94, which was bonded to four Ga)", "HSE06": 0.58, "HISS": 0.13, "r²SCAN": 1.84}, {"member": "1.5 Å into the GaN from interface 1, the Ga face, (0001), of GaN under HfO₂ (at N124, which was bonded to four Ga)", "note": "In HSE06's charge +3, +2 and +1 a neighbouring O has moved into the vacant site and left its own, which makes another defect. So a level between such a charge and another joins two different defects. In HSE06 these atoms have left their sites in the clean stack, by up to 1.9 Å: in charge +3, O157 and O162. The energies and levels of such a charge include that rearrangement. In HSE06's charge +2 and +1 the stack has rebonded well beyond the defect, and an atom over 5 Å away has moved by over 1 Å. Its energy and levels include that rearrangement. A cell of twice the area moves HSE06's energy of charge −3 by +0.19 eV, so the values aren't converged to better than that. In a cell of twice the area, charge −2 and −3 relaxed to other bonds, which is part of its change there. In HSE06's charge +3 the atoms that have moved or rebonded reach nearly or right across the cell, so that form may need its own periodic images. ", "HSE06": -2.28, "HISS": -2.76}]}, {"quantity": "the formation energy of charge +1, in eV, with atoms exchanged with their elements and the Fermi level at the valence edge of GaN", "methods_and_checks": ["Plane-wave PAW DFT, with waves that fade out about a cutoff of 510 eV and end at 561, the one k-point (¼, ¼, ¼) and 0.01 eV of Gaussian smearing. The meta-GGA r²SCAN and the screened hybrid HSE06 each relaxed all the atoms, at a fixed lattice. Each cell is a periodic stack of 200 to 350 atoms or so, and a charge's images are corrected for in a model of layered dielectrics. Each charge has the lowest form that a search found near that site with the charge kept at the defect. Where a level lies outside the stack's gap, one of its charges is only metastable, and may lie several eV over a form that gives its carrier to the bands. A layer's band edges are calculated apart, in the same functional on a k-mesh, and lined up by the potential at its inner atoms. They are the bulk material's, and lack a thin layer's confinement, though a monolayer's are those of the lone sheet. A crystal's have r²SCAN's shift from spin–orbit coupling, which nothing else has, and a glass's lie in the tails of its bands. Against 10 measured levels of dangling bonds at Si and SiC under SiO₂, HSE06 was 0.58 eV off on average (28% of the gap). That failed our check, as it did no better between like cases than predicting no change. On Si its +1/0 levels were on average 0.31 eV too low (28%), and its 0/−1 levels 0.13 eV too high (12%). On SiC those of a C adatom over a second-layer C, which may not be the measured centre, were 2.01 eV too high (62%). On the hollow site, which was tried afterwards, its +1/0 level was 0.43 eV too low (13%), and its 0/−1 level 0.92 eV too high (28%). Against 46 measured levels of main-group defects in bulk crystals, placed in the middle of such stacks' channels, HSE06 gave a value for 43, and was 0.13 eV off on average (7% of the gap). That missed our marks, but beat predicting no change between like cases. Against 24 measured levels of transition metals placed likewise, HSE06 was 0.18 eV off on average (13% of the gap). That passed our check. Against 9 measured levels in insulators, which are less surely assigned, HSE06 gave a value for 7, and was 0.54 eV off on average (8% of the insulator's calculated gap), mostly too low. That missed our marks, but beat predicting no change between like cases. Against 36 measured valence offsets at insulators, HSE06 was 0.73 eV off on average (36% of their size), mostly too low. That missed our marks, but beat predicting no change between like cases. HSE06's isotropic hyperfine couplings were a median of 22% from 9 measured ones. That missed our marks, but beat predicting no change between like cases."], "members": [{"member": "6.2 Å into the GaN from interface 2, the N face, (000-1), of GaN under HfO₂ (at N64, which was bonded to four Ga)", "HISS": 1.04, "r²SCAN": 1.81}, {"member": "4.1 Å into the GaN from interface 1, the Ga face, (0001), of GaN under HfO₂ (at N94, which was bonded to four Ga)", "HSE06": 1.07, "r²SCAN": 1.82}, {"member": "1.5 Å into the GaN from interface 1, the Ga face, (0001), of GaN under HfO₂ (at N124, which was bonded to four Ga)", "note": "In HSE06's charge +3, +2 and +1 a neighbouring O has moved into the vacant site and left its own, which makes another defect. So a level between such a charge and another joins two different defects. In HSE06 these atoms have left their sites in the clean stack, by up to 1.9 Å: in charge +3, O157 and O162. The energies and levels of such a charge include that rearrangement. In HSE06's charge +2 and +1 the stack has rebonded well beyond the defect, and an atom over 5 Å away has moved by over 1 Å. Its energy and levels include that rearrangement. A cell of twice the area moves HSE06's energy of charge −3 by +0.19 eV, so the values aren't converged to better than that. In a cell of twice the area, charge −2 and −3 relaxed to other bonds, which is part of its change there. In HSE06's charge +3 the atoms that have moved or rebonded reach nearly or right across the cell, so that form may need its own periodic images. ", "HSE06": -0.82, "HISS": -0.93, "r²SCAN": -0.1}]}, {"quantity": "the formation energy of charge 0, in eV, with atoms exchanged with their elements", "methods_and_checks": ["Plane-wave PAW DFT, with waves that fade out about a cutoff of 510 eV and end at 561, the one k-point (¼, ¼, ¼) and 0.01 eV of Gaussian smearing. The meta-GGA r²SCAN and the screened hybrid HSE06 each relaxed all the atoms, at a fixed lattice. Each cell is a periodic stack of 200 to 350 atoms or so, and a charge's images are corrected for in a model of layered dielectrics. Each charge has the lowest form that a search found near that site with the charge kept at the defect. Where a level lies outside the stack's gap, one of its charges is only metastable, and may lie several eV over a form that gives its carrier to the bands. A layer's band edges are calculated apart, in the same functional on a k-mesh, and lined up by the potential at its inner atoms. They are the bulk material's, and lack a thin layer's confinement, though a monolayer's are those of the lone sheet. A crystal's have r²SCAN's shift from spin–orbit coupling, which nothing else has, and a glass's lie in the tails of its bands. Against 10 measured levels of dangling bonds at Si and SiC under SiO₂, HSE06 was 0.58 eV off on average (28% of the gap). That failed our check, as it did no better between like cases than predicting no change. On Si its +1/0 levels were on average 0.31 eV too low (28%), and its 0/−1 levels 0.13 eV too high (12%). On SiC those of a C adatom over a second-layer C, which may not be the measured centre, were 2.01 eV too high (62%). On the hollow site, which was tried afterwards, its +1/0 level was 0.43 eV too low (13%), and its 0/−1 level 0.92 eV too high (28%). Against 46 measured levels of main-group defects in bulk crystals, placed in the middle of such stacks' channels, HSE06 gave a value for 43, and was 0.13 eV off on average (7% of the gap). That missed our marks, but beat predicting no change between like cases. Against 24 measured levels of transition metals placed likewise, HSE06 was 0.18 eV off on average (13% of the gap). That passed our check. Against 9 measured levels in insulators, which are less surely assigned, HSE06 gave a value for 7, and was 0.54 eV off on average (8% of the insulator's calculated gap), mostly too low. That missed our marks, but beat predicting no change between like cases. Against 36 measured valence offsets at insulators, HSE06 was 0.73 eV off on average (36% of their size), mostly too low. That missed our marks, but beat predicting no change between like cases. HSE06's isotropic hyperfine couplings were a median of 22% from 9 measured ones. That missed our marks, but beat predicting no change between like cases."], "members": [{"member": "6.2 Å into the GaN from interface 2, the N face, (000-1), of GaN under HfO₂ (at N64, which was bonded to four Ga)", "HSE06": 4.14, "HISS": 4.66, "r²SCAN": 4.23}, {"member": "4.1 Å into the GaN from interface 1, the Ga face, (0001), of GaN under HfO₂ (at N94, which was bonded to four Ga)", "HSE06": 4.1, "HISS": 4.62, "r²SCAN": 4.18}, {"member": "1.5 Å into the GaN from interface 1, the Ga face, (0001), of GaN under HfO₂ (at N124, which was bonded to four Ga)", "note": "In HSE06's charge +3, +2 and +1 a neighbouring O has moved into the vacant site and left its own, which makes another defect. So a level between such a charge and another joins two different defects. In HSE06 these atoms have left their sites in the clean stack, by up to 1.9 Å: in charge +3, O157 and O162. The energies and levels of such a charge include that rearrangement. In HSE06's charge +2 and +1 the stack has rebonded well beyond the defect, and an atom over 5 Å away has moved by over 1 Å. Its energy and levels include that rearrangement. A cell of twice the area moves HSE06's energy of charge −3 by +0.19 eV, so the values aren't converged to better than that. In a cell of twice the area, charge −2 and −3 relaxed to other bonds, which is part of its change there. In HSE06's charge +3 the atoms that have moved or rebonded reach nearly or right across the cell, so that form may need its own periodic images. ", "HSE06": 3.89, "HISS": 4.41, "r²SCAN": 3.98}], "agreement": {"margin": 0.05, "all methods": {"on_each_member's_sign": {"agree": 3, "disagree": 0}, "on_each_pair's_order": {"agree": 2, "disagree": 0, "too_close_to_tell": 1}}, "HISS against HSE06": {"on_each_member's_sign": {"agree": 3, "disagree": 0}, "on_each_pair's_order": {"agree": 2, "disagree": 0, "too_close_to_tell": 1}, "mean_difference": 0.52, "mean_absolute_difference_as_percent_of_the_mean_size": 12.9, "mean_absolute_difference_in_changes_between_members_as_percent_of_their_mean_size": 0.0}, "r²SCAN against HSE06": {"on_each_member's_sign": {"agree": 3, "disagree": 0}, "on_each_pair's_order": {"agree": 2, "disagree": 0, "too_close_to_tell": 1}, "mean_difference": 0.0867, "mean_absolute_difference_as_percent_of_the_mean_size": 2.1, "mean_absolute_difference_in_changes_between_members_as_percent_of_their_mean_size": 4.0}}}, {"quantity": "the formation energy of charge −1, in eV, with atoms exchanged with their elements and the Fermi level at the valence edge of GaN", "methods_and_checks": ["Plane-wave PAW DFT, with waves that fade out about a cutoff of 510 eV and end at 561, the one k-point (¼, ¼, ¼) and 0.01 eV of Gaussian smearing. The meta-GGA r²SCAN and the screened hybrid HSE06 each relaxed all the atoms, at a fixed lattice. Each cell is a periodic stack of 200 to 350 atoms or so, and a charge's images are corrected for in a model of layered dielectrics. Each charge has the lowest form that a search found near that site with the charge kept at the defect. Where a level lies outside the stack's gap, one of its charges is only metastable, and may lie several eV over a form that gives its carrier to the bands. A layer's band edges are calculated apart, in the same functional on a k-mesh, and lined up by the potential at its inner atoms. They are the bulk material's, and lack a thin layer's confinement, though a monolayer's are those of the lone sheet. A crystal's have r²SCAN's shift from spin–orbit coupling, which nothing else has, and a glass's lie in the tails of its bands. Against 10 measured levels of dangling bonds at Si and SiC under SiO₂, HSE06 was 0.58 eV off on average (28% of the gap). That failed our check, as it did no better between like cases than predicting no change. On Si its +1/0 levels were on average 0.31 eV too low (28%), and its 0/−1 levels 0.13 eV too high (12%). On SiC those of a C adatom over a second-layer C, which may not be the measured centre, were 2.01 eV too high (62%). On the hollow site, which was tried afterwards, its +1/0 level was 0.43 eV too low (13%), and its 0/−1 level 0.92 eV too high (28%). Against 46 measured levels of main-group defects in bulk crystals, placed in the middle of such stacks' channels, HSE06 gave a value for 43, and was 0.13 eV off on average (7% of the gap). That missed our marks, but beat predicting no change between like cases. Against 24 measured levels of transition metals placed likewise, HSE06 was 0.18 eV off on average (13% of the gap). That passed our check. Against 9 measured levels in insulators, which are less surely assigned, HSE06 gave a value for 7, and was 0.54 eV off on average (8% of the insulator's calculated gap), mostly too low. That missed our marks, but beat predicting no change between like cases. Against 36 measured valence offsets at insulators, HSE06 was 0.73 eV off on average (36% of their size), mostly too low. That missed our marks, but beat predicting no change between like cases. HSE06's isotropic hyperfine couplings were a median of 22% from 9 measured ones. That missed our marks, but beat predicting no change between like cases."], "members": [{"member": "6.2 Å into the GaN from interface 2, the N face, (000-1), of GaN under HfO₂ (at N64, which was bonded to four Ga)", "HSE06": 7.23, "HISS": 8.26, "r²SCAN": 6.74}, {"member": "4.1 Å into the GaN from interface 1, the Ga face, (0001), of GaN under HfO₂ (at N94, which was bonded to four Ga)", "HSE06": 7.13, "HISS": 8.16, "r²SCAN": 6.62}, {"member": "1.5 Å into the GaN from interface 1, the Ga face, (0001), of GaN under HfO₂ (at N124, which was bonded to four Ga)", "note": "In HSE06's charge +3, +2 and +1 a neighbouring O has moved into the vacant site and left its own, which makes another defect. So a level between such a charge and another joins two different defects. In HSE06 these atoms have left their sites in the clean stack, by up to 1.9 Å: in charge +3, O157 and O162. The energies and levels of such a charge include that rearrangement. In HSE06's charge +2 and +1 the stack has rebonded well beyond the defect, and an atom over 5 Å away has moved by over 1 Å. Its energy and levels include that rearrangement. A cell of twice the area moves HSE06's energy of charge −3 by +0.19 eV, so the values aren't converged to better than that. In a cell of twice the area, charge −2 and −3 relaxed to other bonds, which is part of its change there. In HSE06's charge +3 the atoms that have moved or rebonded reach nearly or right across the cell, so that form may need its own periodic images. ", "HSE06": 6.53, "HISS": 7.57, "r²SCAN": 6.04}], "agreement": {"margin": 0.05, "all methods": {"on_each_member's_sign": {"agree": 3, "disagree": 0}, "on_each_pair's_order": {"agree": 3, "disagree": 0}}, "HISS against HSE06": {"on_each_member's_sign": {"agree": 3, "disagree": 0}, "on_each_pair's_order": {"agree": 3, "disagree": 0}, "mean_difference": 1.03, "mean_absolute_difference_as_percent_of_the_mean_size": 14.8, "mean_absolute_difference_in_changes_between_members_as_percent_of_their_mean_size": 1.4}, "r²SCAN against HSE06": {"on_each_member's_sign": {"agree": 3, "disagree": 0}, "on_each_pair's_order": {"agree": 3, "disagree": 0}, "mean_difference": -0.497, "mean_absolute_difference_as_percent_of_the_mean_size": 7.1, "mean_absolute_difference_in_changes_between_members_as_percent_of_their_mean_size": 2.9}}}, {"quantity": "the level +1/−1, in eV over the valence edge of GaN", "methods_and_checks": ["Plane-wave PAW DFT, with waves that fade out about a cutoff of 510 eV and end at 561, the one k-point (¼, ¼, ¼) and 0.01 eV of Gaussian smearing. The meta-GGA r²SCAN and the screened hybrid HSE06 each relaxed all the atoms, at a fixed lattice. Each cell is a periodic stack of 200 to 350 atoms or so, and a charge's images are corrected for in a model of layered dielectrics. Each charge has the lowest form that a search found near that site with the charge kept at the defect. Where a level lies outside the stack's gap, one of its charges is only metastable, and may lie several eV over a form that gives its carrier to the bands. A layer's band edges are calculated apart, in the same functional on a k-mesh, and lined up by the potential at its inner atoms. They are the bulk material's, and lack a thin layer's confinement, though a monolayer's are those of the lone sheet. A crystal's have r²SCAN's shift from spin–orbit coupling, which nothing else has, and a glass's lie in the tails of its bands. Against 10 measured levels of dangling bonds at Si and SiC under SiO₂, HSE06 was 0.58 eV off on average (28% of the gap). That failed our check, as it did no better between like cases than predicting no change. On Si its +1/0 levels were on average 0.31 eV too low (28%), and its 0/−1 levels 0.13 eV too high (12%). On SiC those of a C adatom over a second-layer C, which may not be the measured centre, were 2.01 eV too high (62%). On the hollow site, which was tried afterwards, its +1/0 level was 0.43 eV too low (13%), and its 0/−1 level 0.92 eV too high (28%). Against 46 measured levels of main-group defects in bulk crystals, placed in the middle of such stacks' channels, HSE06 gave a value for 43, and was 0.13 eV off on average (7% of the gap). That missed our marks, but beat predicting no change between like cases. Against 24 measured levels of transition metals placed likewise, HSE06 was 0.18 eV off on average (13% of the gap). That passed our check. Against 9 measured levels in insulators, which are less surely assigned, HSE06 gave a value for 7, and was 0.54 eV off on average (8% of the insulator's calculated gap), mostly too low. That missed our marks, but beat predicting no change between like cases. Against 36 measured valence offsets at insulators, HSE06 was 0.73 eV off on average (36% of their size), mostly too low. That missed our marks, but beat predicting no change between like cases. HSE06's isotropic hyperfine couplings were a median of 22% from 9 measured ones. That missed our marks, but beat predicting no change between like cases."], "members": [{"member": "4.1 Å into the GaN from interface 1, the Ga face, (0001), of GaN under HfO₂ (at N94, which was bonded to four Ga)", "HSE06": 3.03, "HISS": 3.56, "TASK": 2.58, "r²SCAN": 2.4}, {"member": "1.5 Å into the GaN from interface 1, the Ga face, (0001), of GaN under HfO₂ (at N124, which was bonded to four Ga)", "note": "In HSE06's charge +3, +2 and +1 a neighbouring O has moved into the vacant site and left its own, which makes another defect. So a level between such a charge and another joins two different defects. In HSE06 these atoms have left their sites in the clean stack, by up to 1.9 Å: in charge +3, O157 and O162. The energies and levels of such a charge include that rearrangement. In HSE06's charge +2 and +1 the stack has rebonded well beyond the defect, and an atom over 5 Å away has moved by over 1 Å. Its energy and levels include that rearrangement. A cell of twice the area moves HSE06's energy of charge −3 by +0.19 eV, so the values aren't converged to better than that. In a cell of twice the area, charge −2 and −3 relaxed to other bonds, which is part of its change there. In HSE06's charge +3 the atoms that have moved or rebonded reach nearly or right across the cell, so that form may need its own periodic images. ", "HSE06": 3.67, "HISS": 4.25, "TASK": 3.35, "r²SCAN": 3.07}], "agreement": {"margin": 0.05, "HISS against HSE06": {"on_each_member's_sign": {"agree": 2, "disagree": 0}, "on_each_pair's_order": {"agree": 1, "disagree": 0}, "mean_difference": 0.555, "mean_absolute_difference_as_percent_of_the_mean_size": 16.6, "mean_absolute_difference_in_changes_between_members_as_percent_of_their_mean_size": 7.8}, "TASK against HSE06": {"on_each_member's_sign": {"agree": 2, "disagree": 0}, "on_each_pair's_order": {"agree": 1, "disagree": 0}, "mean_difference": -0.385, "mean_absolute_difference_as_percent_of_the_mean_size": 11.5, "mean_absolute_difference_in_changes_between_members_as_percent_of_their_mean_size": 20.3}, "r²SCAN against HSE06": {"on_each_member's_sign": {"agree": 2, "disagree": 0}, "on_each_pair's_order": {"agree": 1, "disagree": 0}, "mean_difference": -0.615, "mean_absolute_difference_as_percent_of_the_mean_size": 18.4, "mean_absolute_difference_in_changes_between_members_as_percent_of_their_mean_size": 4.7}}}]}